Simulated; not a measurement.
{"formula": "Sc14ZrTi", "space_group": "Amm2", "property": "Bader charges", "method": {"name": "r²SCAN, with Bader's analysis of the density", "program": "our DFT code", "known_error": "In our tests on over 100 crystals, our DFT code's and VASP's mean charges of an element differed by 0.01 e in the median, and by about 0.3 e at most, in perchlorates, where our DFT code's match a calculation with all the electrons."}, "notes": ["A Bader charge is not an oxidation state: in a salt it's usually smaller, and in an alloy it also counts how the atoms share the space.", "Our own script averages the atoms' charges, and gives any maximum of the density on a bond between two like atoms of a non-metal or metalloid to those atoms.", "Electrons between the atoms, as in an electride, count as an atom's unless the density has a maximum there.", "The remaining notes are on the crystal's structure and ground state.", "r²SCAN can give a metal moments that are too large, or that the real one lacks, and can choose the wrong order."], "caution": "Some of these results are doubtful; see the notes after them.", "structure": {"cell": {"a": 10.481, "b": 6.529, "c": 11.369}, "sites": [["Sc", "2a", 0, 0, 0], ["Sc", "2a", 0, 0, 0.5003], ["Sc", "4c", 0.2536, 0, 0.1652], ["Sc", "4c", 0.258, 0, 0.6634], ["Sc", "4d", 0, 0.2493, 0.7501], ["Sc", "4e", 0.5, 0.247, 0.2511], ["Sc", "8f", 0.2587, 0.248, 0.4184], ["Zr", "2b", 0.5, 0, 0.0016], ["Ti", "2b", 0.5, 0, 0.4987]], "relaxed_in": "r²SCAN", "starting_structure": "a calculated one from the Alexandria database"}, "values": {"mean_charges_e": {"Sc": null, "Zr": -2.7, "Ti": -1.9}, "mean_basin_volumes_Å3": {"Sc": 20.5, "Zr": 46.1, "Ti": 36.4}, "electrons_outside_the_atoms_per_formula_unit": null}, "ground_state": {"method": "r²SCAN", "program": "our DFT code", "energy_above_hull_meV_per_atom": 25, "magnetic_order": "ferrimagnetic"}, "notes_on_the_results": {"notes": ["The density has maxima away from the nuclei, whose 2.24 electrons per formula unit belong to no atom.", "Some are so faint that a small change of the density could remove them. Sc has +0.49 e with them and about +0.33 without, so its charge is not settled.", "The basins leave out 5% of the cell, where the density is under 0.001 electrons per bohr³ or belongs to no atom."]}, "run_times": {"this_property": ["Our DFT code, r²SCAN single point with Bader charges (16 atoms, 600 k-points, spin-polarised): 5.2 min on 16 vCPUs (AMD EPYC)."]}}